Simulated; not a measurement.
{"series": "infrared bands: dissociative adsorption, as the site's atoms change (reaction: SiH₂Cl₂(g) → SiHCl₂* + H*; crystal: Si; face: (110); cover of the other sites: H; site: two bonded surface atoms)", "what_changes": "the site's atoms", "about": "These values are gathered from the members' own records, and the series may have further members that aren't given here. A pair of members is compared in the methods that have both. The methods disagree on it if two put it in opposite orders, each by more than any stated margin, and it's otherwise too close to tell if one is within that margin. Signs are counted likewise. A percentage is null where the mean size is within the margin. Agreement between methods doesn't show that they're right.", "quantities": [{"quantity": "the harmonic wavenumber of the mean M–H stretch of MH, after the step, in cm⁻¹", "methods_and_checks": ["Plane-wave PAW DFT on slabs in VASP 6.6.1, with each method's force constants at its own minimum, for the atoms around the named group alone. In the quantity's name, M stands for an added group's central atom, A for one of the face's own atoms other than C, N, O or a chalcogen, and Hal for a halogen. A mean is over r²SCAN+rVV10's modes of that motion, by our code's assignment, whatever their phase or intensity, so neither it nor a highest mode need be where a member's band peaks. The other methods' modes are matched to those. Anharmonicity, which these values lack, lowers a stretch of H by about 4%, or more if it's hydrogen-bonded. Against 31 measured bands of groups on semiconductors, r²SCAN+rVV10's wavenumbers (with anharmonicity for stretches of H, and otherwise harmonic) are a median 0.6% off, or 12 cm⁻¹, with 12 too high. 30 are within 6%, and the worst is 7% off. Of 23 differences of 20 cm⁻¹ or more between like bands, 23 have the right sign, and their median error is 30%. That passed our marks, which were a median of 2.5%, nine in ten within 6%, four signs in five, and differences to 50%."], "members": [{"member": "at two bonded surface atoms (bare Ge and bare Ge)", "note": "Here it's the mean Si–H stretch of SiH on two Cl and Ge.", "r²SCAN+rVV10": 2248.0, "rev-vdW-DF2": 2170.0, "PBEsol": 2163.0}, {"member": "at two bonded surface atoms (bare Si and bare Si)", "note": "Here it's the mean Si–H stretch of SiH on two Cl and Si.", "r²SCAN+rVV10": 2251.0, "rev-vdW-DF2": 2175.0, "PBEsol": 2165.0}], "agreement": {"margin": 10.0, "all methods": {"on_each_member's_sign": {"agree": 2, "disagree": 0}, "on_each_pair's_order": {"agree": 0, "disagree": 0, "too_close_to_tell": 1}}, "rev-vdW-DF2 against r²SCAN+rVV10": {"on_each_member's_sign": {"agree": 2, "disagree": 0}, "on_each_pair's_order": {"agree": 0, "disagree": 0, "too_close_to_tell": 1}, "mean_difference": -77.0, "mean_absolute_difference_as_percent_of_the_mean_size": 3.4, "mean_absolute_difference_in_changes_between_members_as_percent_of_their_mean_size": null}, "PBEsol against r²SCAN+rVV10": {"on_each_member's_sign": {"agree": 2, "disagree": 0}, "on_each_pair's_order": {"agree": 0, "disagree": 0, "too_close_to_tell": 1}, "mean_difference": -85.5, "mean_absolute_difference_as_percent_of_the_mean_size": 3.8, "mean_absolute_difference_in_changes_between_members_as_percent_of_their_mean_size": null}}}, {"quantity": "the harmonic wavenumber of the highest heavy-atom stretch of Hal on M, after the step, in cm⁻¹", "methods_and_checks": ["Plane-wave PAW DFT on slabs in VASP 6.6.1, with each method's force constants at its own minimum, for the atoms around the named group alone. In the quantity's name, M stands for an added group's central atom, A for one of the face's own atoms other than C, N, O or a chalcogen, and Hal for a halogen. A mean is over r²SCAN+rVV10's modes of that motion, by our code's assignment, whatever their phase or intensity, so neither it nor a highest mode need be where a member's band peaks. The other methods' modes are matched to those. Anharmonicity, which these values lack, lowers a stretch of H by about 4%, or more if it's hydrogen-bonded. Against 31 measured bands of groups on semiconductors, r²SCAN+rVV10's wavenumbers (with anharmonicity for stretches of H, and otherwise harmonic) are a median 0.6% off, or 12 cm⁻¹, with 12 too high. 30 are within 6%, and the worst is 7% off. Of 23 differences of 20 cm⁻¹ or more between like bands, 23 have the right sign, and their median error is 30%. That passed our marks, which were a median of 2.5%, nine in ten within 6%, four signs in five, and differences to 50%."], "members": [{"member": "at two bonded surface atoms (bare Ge and bare Ge)", "note": "Here it's the highest heavy-atom stretch of Cl on Si.", "r²SCAN+rVV10": 557.0, "rev-vdW-DF2": 531.0, "PBEsol": 546.0}, {"member": "at two bonded surface atoms (bare Si and bare Si)", "note": "Here it's the highest heavy-atom stretch of Cl on Si.", "r²SCAN+rVV10": 554.0, "rev-vdW-DF2": 529.0, "PBEsol": 544.0}], "agreement": {"margin": 10.0, "all methods": {"on_each_member's_sign": {"agree": 2, "disagree": 0}, "on_each_pair's_order": {"agree": 0, "disagree": 0, "too_close_to_tell": 1}}, "rev-vdW-DF2 against r²SCAN+rVV10": {"on_each_member's_sign": {"agree": 2, "disagree": 0}, "on_each_pair's_order": {"agree": 0, "disagree": 0, "too_close_to_tell": 1}, "mean_difference": -25.5, "mean_absolute_difference_as_percent_of_the_mean_size": 4.6, "mean_absolute_difference_in_changes_between_members_as_percent_of_their_mean_size": null}, "PBEsol against r²SCAN+rVV10": {"on_each_member's_sign": {"agree": 2, "disagree": 0}, "on_each_pair's_order": {"agree": 0, "disagree": 0, "too_close_to_tell": 1}, "mean_difference": -10.5, "mean_absolute_difference_as_percent_of_the_mean_size": 1.9, "mean_absolute_difference_in_changes_between_members_as_percent_of_their_mean_size": null}}}]}